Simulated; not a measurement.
{"formula": "Pd4Se", "space_group": "P-42_1c", "property": "Bader charges", "method": {"name": "r²SCAN, with Bader's analysis of the density", "program": "our DFT code", "known_error": "In our tests on over 100 crystals, our DFT code's and VASP's mean charges of an element differed by 0.01 e in the median, and by about 0.3 e at most, in perchlorates, where our DFT code's match a calculation with all the electrons."}, "notes": ["A Bader charge is not an oxidation state: in a salt it's usually smaller, and in an alloy it also counts how the atoms share the space.", "Our own script averages the atoms' charges, and gives any maximum of the density on a bond between two like atoms of a non-metal or metalloid to those atoms.", "Electrons between the atoms, as in an electride, count as an atom's unless the density has a maximum there."], "structure": {"cell": {"a": 5.273, "c": 5.689}, "sites": [["Pd", "8e", 0.1296, 0.2681, 0.3441], ["Se", "2a", 0, 0, 0]], "relaxed_in": "r²SCAN", "starting_structure": "a calculated one from the Materials Project"}, "values": {"mean_charges_e": {"Pd": 0.01, "Se": -0.05}, "mean_basin_volumes_Å3": {"Pd": 16.2, "Se": 14.4}}, "ground_state": {"method": "r²SCAN", "program": "our DFT code", "energy_above_hull_meV_per_atom": 0, "magnetic_order": "none"}, "run_times": {"this_property": ["Our DFT code, r²SCAN single point with Bader charges (10 atoms, 588 k-points): 38 s on 4 vCPUs (Intel Xeon)."]}}